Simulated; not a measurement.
{"formula": "Y5RhIn4", "space_group": "P4/mmm", "property": "electric field gradients and quadrupole couplings", "method": {"name": "r²SCAN", "program": "dft", "known_error": "In our tests on 74 crystals, none a known magnet or with a U, 83 quadrupole couplings lay typically 10% from the measured ones, but small ones can be far off, and in four salts with nearly degenerate d orbitals Fe's Mössbauer splittings were mostly 1.6 to 3 times too large."}, "notes": ["The gradients are for atoms at rest. Vzz is the tensor's principal value of largest size. A coupling is the size of eQVzz/h, for the isotope's tabulated quadrupole moment Q (Stone, IAEA, INDC(NDS)-0833, 2021). A site's number counts its element's sites in the structure's order.", "Spin–orbit coupling is left out, which can move the gradients at and beside In. In our tests it moved some heavy elements' by next to nothing, and Bi's in Bi₂Se₃ by over half.", "The gradients are those of the magnetic state, whose order, uneven filling of the orbitals or slight distortion can give a site a gradient or an asymmetry that the structure's symmetry forbids. Where it makes a site's atoms differ, the largest is given. An NQR line leaves out the hyperfine field of that order, which would split it."], "caution": "Some of these results are doubtful; see the notes after them.", "structure": {"cell": {"a": 3.471, "c": 20.889}, "sites": [["Y", "1a", 0, 0, 0], ["Y", "2g", 0, 0, 0.2092], ["Y", "2g", 0, 0, 0.4201], ["Rh", "1d", 0.5, 0.5, 0.5], ["In", "2h", 0.5, 0.5, 0.1044], ["In", "2h", 0.5, 0.5, 0.3124]], "relaxed_in": "r²SCAN", "starting_structure": "a calculated one from the Alexandria database"}, "values": {"sites": {"Y1": {"Vzz_1e21_V_per_m2": 0.65, "asymmetry": 0.0}, "Y2": {"Vzz_1e21_V_per_m2": 0.7, "asymmetry": 0.0}, "Y3": {"Vzz_1e21_V_per_m2": 0.69, "asymmetry": 0.0}, "Rh": {"Vzz_1e21_V_per_m2": 1.9, "asymmetry": 0.0}, "In1": {"Vzz_1e21_V_per_m2": -11.7, "asymmetry": 0.0, "Vzz_axis": "along c", "isotope": "115In", "quadrupole_coupling_size_MHz": 218, "highest_NQR_line_MHz": 36.4}, "In2": {"Vzz_1e21_V_per_m2": -10.3, "asymmetry": 0.0, "Vzz_axis": "along c", "isotope": "115In", "quadrupole_coupling_size_MHz": 192, "highest_NQR_line_MHz": 32.1}}}, "ground_state": {"method": "r²SCAN", "program": "dft", "energy_above_hull_meV_per_atom": 44, "magnetic_order": "ferrimagnetic", "kind_of_order_is_decided_in_this_method": false}, "notes_on_the_results": {"notes": ["By Löwdin's projections, In1's p orbital along the axis of Vzz holds 0.92 electrons, and the two across it 0.73 each on average; In2's p orbital along the axis of Vzz holds 0.92 electrons, and the two across it 0.73 each on average. These counts move charge from anions to cations, so they compare only between sites with like neighbours, and to about 0.03 electron. In our tests an imbalance of under 0.2 electron followed the gradient poorly.", "At Y1, Y2, Y3 and Rh, a coarser mesh of k-points may change the gradient by up to a quarter, or by 0.04 × 10²¹ V/m² where it is small.", "The remaining notes are on the crystal's structure and ground state.", "The magnetic order is undecided, since the lowest states are too close to rank with confidence. DFT often gives a metal weak moments that the real one lacks, so this one's may not be real."]}, "run_times": {"this_property": ["r²SCAN single point with electric field gradients, 2 runs (10 atoms, spin-polarised): 50 s (784 k-points) and 70 s (1,734 k-points) on 16 vCPUs (AMD EPYC).", "r²SCAN single point (10 atoms, 392 k-points, spin-polarised): 42 s on 16 vCPUs (AMD EPYC).", "Together these used 43 vCPU-minutes."]}}